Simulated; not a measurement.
{"formula": "HfSe2", "space_group": "R-3m", "property": "band gap under pressure", "method": {"name": "r²SCAN+rVV10, from cells of slightly less and more volume with the shape and atoms relaxed, at 0 K", "program": "dft", "known_error": "In our tests of r²SCAN on nine mostly stiff crystals without moments, the gap's dE/d ln V was on average 1.0 eV from the measured one and its dE/dP 7 meV per GPa, though a soft crystal's error per GPa can be many times that."}, "notes": ["Its molecules, chains or layers are only weakly bound to one another, so the modulus, and any slope per GPa, is rough.", "The slopes leave out spin–orbit coupling, which can change them.", "The remaining notes are on the crystal's structure and ground state.", "With spin–orbit coupling a gap in r²SCAN+rVV10 is usually too narrow, so it needn't be nearer the real one than the gap without."], "caution": "Some of these results are doubtful; see the notes after them.", "structure": {"cell": {"a": 3.754, "c": 19.073}, "sites": [["Hf", "3a", 0, 0, 0], ["Se", "6c", 0, 0, 0.2517]], "relaxed_in": "r²SCAN+rVV10", "starting_structure": "a calculated one from the Alexandria database"}, "values": {"gap_slope_with_pressure_meV_per_GPa": -120, "gap_slope_with_log_volume_eV": 3.25, "least_direct_gap_slope_with_log_volume_eV": 0.84, "hydrostatic_bulk_modulus_GPa": 27.1}, "ground_state": {"method": "r²SCAN+rVV10", "program": "dft", "energy_above_hull_meV_per_atom": 9, "band_gap_eV": 0.68, "band_gap_with_spin_orbit_eV": 0.51, "magnetic_order": "none"}, "notes_on_the_results": {"notes": ["With 2% less and more volume (steps of 0.02 in ln V), and the shape and atoms relaxed, the pressure changes by +0.61 and −0.48 GPa, which is a bulk modulus of 27.1 GPa. Each 1% of volume changes a by 0.13% and c by 0.73%.", "The r²SCAN+rVV10 gap changes by −65 meV when squeezed and by +65 meV when stretched, so dE/d ln V is 3.25 eV and dE/dP is −119.8 meV per GPa.", "The least direct gap changes by −16 meV when squeezed and by +18 meV when stretched, so its dE/d ln V is 0.84 eV and its dE/dP is −31.0 meV per GPa.", "A slope of under 1 eV in the volume is within the method's error, so even its sign is unsure.", "The remaining notes are on the crystal's structure and ground state.", "The crystal lies 9 meV per atom above another structure of this formula, one from the Materials Project in space group P-3m1.", "At its size, the gap in r²SCAN+rVV10 is typically 20 to 40% too narrow, by our tests, and can be under half the real one."]}, "run_times": {"this_property": ["r²SCAN+rVV10 relaxation in a fixed cell, 5 runs (3 atoms, 500 k-points): from 6 s (1 step) to 10 s (3 steps) on 4 vCPUs (AMD EPYC), summing to 39 s.", "r²SCAN+rVV10 single point with band energies, 3 runs (3 atoms, bands at 35 k-points): from 6 s (338 k-points) to 6 s (256 k-points) on 4 vCPUs (AMD EPYC), summing to 18 s.", "Together these used 3.8 vCPU-minutes."]}}